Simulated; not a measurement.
{"formula": "Lu2Ru2O7", "space_group": "Fd-3m", "property": "shifts of the vibrations at Γ with pressure", "method": {"name": "harmonic modes at Γ, from force constants by displacements in r²SCAN, in cells with 1% less and more volume, with the shape and atoms relaxed, in the same magnetic order", "program": "The DFT code, with our own scripts for the modes and their slopes", "known_error": "We haven't tested a magnet's slopes against measurement, but in 14 insulators without moments, half of 62 measured slopes, all under 10 cm⁻¹ per GPa, were met within 0.4."}, "notes": ["A Grüneisen parameter is −d ln ν/d ln V, and a slope is that times the frequency over the bulk modulus, both at zero pressure and 0 K.", "In our tests, two codes' Grüneisen parameters differed by up to 0.15 for lines above 170 cm⁻¹, and mostly by up to 0.4 for those from 90 to 150, and none under 90 was compared. For a line near 90 cm⁻¹ that pressure softens fast, they were −5.9 and −4.4.", "Polar modes are taken at their transverse frequencies.", "The magnetic order lowers the symmetry, and so splits some lines. Their means are given.", "The remaining notes are on the crystal's structure and ground state.", "r²SCAN can choose the wrong magnetic order, or give one to a crystal that really has none."], "caution": "The crystal's structure or ground state is in some doubt; see the notes after the results.", "values": {"highest_mode_slope_cm-1_per_GPa": 4.8, "highest_mode_gruneisen_parameter": 1.43, "least_gruneisen_parameter_of_modes_from_50_cm-1": 0.45, "modes": [{"frequency_cm-1": 60, "symmetry": "T2u", "allowed_in": "neither Raman nor infrared", "gruneisen_parameter": 6.1, "slope_cm-1_per_GPa": 1.7, "kinetic_energy_and_motion": "Lu 100%"}, {"frequency_cm-1": 84, "symmetry": "Eu", "allowed_in": "neither Raman nor infrared", "gruneisen_parameter": 2.4, "slope_cm-1_per_GPa": 0.9, "kinetic_energy_and_motion": "Lu 89%"}, {"frequency_cm-1": 107, "symmetry": "T1u", "allowed_in": "infrared", "gruneisen_parameter": 4.1, "slope_cm-1_per_GPa": 2.0, "kinetic_energy_and_motion": "Lu 49%, Ru 39%"}, {"frequency_cm-1": 132, "symmetry": "T1u", "allowed_in": "infrared", "gruneisen_parameter": 0.7, "slope_cm-1_per_GPa": 0.4, "kinetic_energy_and_motion": "Lu 88%"}, {"frequency_cm-1": 188, "symmetry": "T2u", "allowed_in": "neither Raman nor infrared", "gruneisen_parameter": 1.07, "slope_cm-1_per_GPa": 0.9, "kinetic_energy_and_motion": "Ru 90%"}, {"frequency_cm-1": 221, "symmetry": "Eu", "allowed_in": "neither Raman nor infrared", "gruneisen_parameter": 1.12, "slope_cm-1_per_GPa": 1.1, "kinetic_energy_and_motion": "Ru 59%, O 31%"}, {"frequency_cm-1": 224, "symmetry": "A2u", "allowed_in": "neither Raman nor infrared", "gruneisen_parameter": 1.92, "slope_cm-1_per_GPa": 2.0, "kinetic_energy_and_motion": "Lu 83%"}, {"frequency_cm-1": 239, "symmetry": "T1u", "allowed_in": "infrared", "gruneisen_parameter": 1.67, "slope_cm-1_per_GPa": 1.9, "kinetic_energy_and_motion": "Ru 53%, O 44%"}, {"frequency_cm-1": 249, "symmetry": "T1g", "allowed_in": "neither Raman nor infrared", "gruneisen_parameter": 2.04, "slope_cm-1_per_GPa": 2.4, "kinetic_energy_and_motion": "O 100%"}, {"frequency_cm-1": 289, "symmetry": "A2u", "allowed_in": "neither Raman nor infrared", "gruneisen_parameter": 1.25, "slope_cm-1_per_GPa": 1.7, "kinetic_energy_and_motion": "Ru 82%"}, {"frequency_cm-1": 298, "symmetry": "T1u", "allowed_in": "infrared", "gruneisen_parameter": 0.45, "slope_cm-1_per_GPa": 0.6, "kinetic_energy_and_motion": "O 68%, Ru 30%"}, {"frequency_cm-1": 328, "symmetry": "T2u", "allowed_in": "neither Raman nor infrared", "gruneisen_parameter": 1.45, "slope_cm-1_per_GPa": 2.2, "kinetic_energy_and_motion": "O 94%"}, {"frequency_cm-1": 335, "symmetry": "T2g", "allowed_in": "Raman", "gruneisen_parameter": 1.72, "slope_cm-1_per_GPa": 2.7, "kinetic_energy_and_motion": "O 100%"}, {"frequency_cm-1": 378, "symmetry": "Eg", "allowed_in": "Raman", "gruneisen_parameter": 1.78, "slope_cm-1_per_GPa": 3.1, "kinetic_energy_and_motion": "O 100%"}, {"frequency_cm-1": 394, "symmetry": "T1u", "allowed_in": "infrared", "gruneisen_parameter": 1.71, "slope_cm-1_per_GPa": 3.1, "kinetic_energy_and_motion": "O 80%"}, {"frequency_cm-1": 419, "symmetry": "T2g", "allowed_in": "Raman", "gruneisen_parameter": 1.49, "slope_cm-1_per_GPa": 2.9, "kinetic_energy_and_motion": "O 100%"}, {"frequency_cm-1": 431, "symmetry": "A2u", "allowed_in": "neither Raman nor infrared", "gruneisen_parameter": 0.46, "slope_cm-1_per_GPa": 0.9, "kinetic_energy_and_motion": "O 90%"}, {"frequency_cm-1": 487, "symmetry": "Eu", "allowed_in": "neither Raman nor infrared", "gruneisen_parameter": 1.12, "slope_cm-1_per_GPa": 2.5, "kinetic_energy_and_motion": "O 68%, Ru 31%; stretches Ru–O"}, {"frequency_cm-1": 491, "symmetry": "T1u", "allowed_in": "infrared", "gruneisen_parameter": 1.35, "slope_cm-1_per_GPa": 3.1, "kinetic_energy_and_motion": "O 84%, Ru 15%"}, {"frequency_cm-1": 514, "symmetry": "A1g", "allowed_in": "Raman", "gruneisen_parameter": 1.1, "slope_cm-1_per_GPa": 2.6, "kinetic_energy_and_motion": "O 100%"}, {"frequency_cm-1": 566, "symmetry": "T2g", "allowed_in": "Raman", "gruneisen_parameter": 1.28, "slope_cm-1_per_GPa": 3.4, "kinetic_energy_and_motion": "O 100%"}, {"frequency_cm-1": 579, "symmetry": "T1u", "allowed_in": "infrared", "gruneisen_parameter": 1.73, "slope_cm-1_per_GPa": 4.6, "kinetic_energy_and_motion": "O 91%; stretches Ru–O"}, {"frequency_cm-1": 587, "symmetry": "T1g", "allowed_in": "neither Raman nor infrared", "gruneisen_parameter": 1.8, "slope_cm-1_per_GPa": 4.9, "kinetic_energy_and_motion": "O 100%; stretches Ru–O"}, {"frequency_cm-1": 649, "symmetry": "T2u", "allowed_in": "neither Raman nor infrared", "gruneisen_parameter": 1.68, "slope_cm-1_per_GPa": 5.0, "kinetic_energy_and_motion": "O 96%; stretches Ru–O"}, {"frequency_cm-1": 720, "symmetry": "T2g", "allowed_in": "Raman", "gruneisen_parameter": 1.43, "slope_cm-1_per_GPa": 4.8, "kinetic_energy_and_motion": "O 100%; stretches Ru–O"}], "bulk_modulus_GPa": 216}, "structure": {"origin_choice": 2, "cell": {"a": 10.051}, "sites": [["Lu", "16c", 0, 0, 0], ["Ru", "16d", 0.5, 0.5, 0.5], ["O", "8a", 0.125, 0.125, 0.125], ["O", "48f", 0.4111, 0.125, 0.125]], "relaxed_in": "r²SCAN", "starting_structure": "a calculated one from the Materials Project"}, "ground_state": {"method": "r²SCAN", "program": "dft", "energy_above_hull_meV_per_atom": 0, "magnetic_order": "antiferromagnetic", "kind_of_order_is_decided_in_this_method": false}, "notes_on_the_results": {"notes": ["A separate calculation of its harmonic spectrum, by frozen waves, found no imaginary mode at its own wavevectors.", "The remaining notes are on the crystal's structure and ground state.", "The magnetic order is undecided, since the states that were compared may fill their orbitals differently.", "In its magnetic order, a distortion shifts atoms by up to 0.02 Å, which is averaged out in the structure that is given.", "Without a U, the gap in r²SCAN of a compound with moments on an open d shell can be several times too narrow.", "The ground state leaves out spin–orbit coupling, which is strong on Ru, and can change or remove the moments, and with them the order and any gap."]}, "run_times": {"this_property": ["r²SCAN relaxation in a fixed cell, 5 runs (44 atoms, 72 k-points, spin-polarised): from 47 s (1 step) to 1.8 min (5 steps) on 16 vCPUs (AMD EPYC), summing to 5.6 min.", "r²SCAN finite-difference Γ-point phonons with their ground state, 3 runs (44 atoms, 72 k-points, spin-polarised): 87 to 96 min each on 16 vCPUs (AMD EPYC), summing to 4.5 h.", "Together these used 74 vCPU-hours."]}}